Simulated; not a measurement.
{"subject": "4H-SiC with Ge on 6.25% of the C sites (3.0×10²¹ cm⁻³)", "series": ["Dopants on 6.25% of the C sites of 4H-SiC (3.0×10²¹ cm⁻³)", "Ge on C in 4H-SiC"], "host": {"name": "4H-SiC", "space_group": "P6_3mc", "conventional_vectors_ang": {"a": [1.539, -2.665, 0.0], "b": [-3.078, 0.0, 0.0], "c": [0.0, 0.0, -10.077]}, "about": "Its lattice was relaxed beforehand in our DFT code, with r²SCAN.", "conduction_edge_at": "M", "valence_edge_at": "Γ"}, "cell": {"about": "One neutral dopant in a periodic cell with the undoped lattice, so the dopants form an ordered array, all of them substitutional, with no pairs, clusters or compensating defects. It doesn't show whether so much can be dissolved, or how much of it would be active in a real sample. In particular, one neutral dopant can't form a negative DX centre by taking another's electron.", "formula": "Si16C15Ge", "nearest_dopants_apart_ang": 6.2, "vectors_ang": [[6.156, 0.0, 0.0], [-3.078, 5.331, 0.0], [0.0, 0.0, 10.077]]}, "structure": {"method": "r²SCAN in VASP 6.6.1 (our patched build), on a k-mesh of 4×4×4, shifted off Γ, with our own optimiser. PBEsol first relaxed 12 starts with no symmetry in a cell of 72 atoms: the dopant on each of the 2 distinct sites, and on the best one or two, with its neighbours moved out or in, with a bond broken in either of two ways, and shaken. r²SCAN then relaxed the lowest few there, each with the symmetry that it nearly had, and the best once more with no symmetry and a bond stretched. The lowest, and up to three others that might be lower at this concentration, were then relaxed in this cell. A form with less symmetry is taken only if it's lower by about 0.03 eV. In r²SCAN, a dopant whose valence differs from the replaced atom's began with a moment, and unless one is given lost it, or was lower without it. A hybrid's own relaxation, which wasn't run, might trap a carrier that this leaves free.", "site": "C 2b, beside 4 Si (hexagonal)", "point_group": "3m", "keeps_the_site's_symmetry": true, "dopant's_move_ang": 0.04, "bonds_ang": ["Si 2.108", "Si 2.108", "Si 2.108", "Si 2.149"], "the_replaced_atom's_bonds_ang": ["Si 1.883", "Si 1.883", "Si 1.883", "Si 1.895"], "atoms_near_the_dopant_ang": ["Ge 0.000 0.000 0.000", "Si 1.698 0.981 0.773", "Si -1.698 0.981 0.773", "Si 0.000 -1.961 0.773", "Si 0.000 0.000 -2.149"], "other_forms": [{"energy_over_it_eV": 0.04, "site": "C 2a, beside 4 Si (quasi-cubic)", "point_group": "3m", "keeps_the_site's_symmetry": true, "dopant's_move_ang": 0.08, "bonds_ang": ["Si 2.110", "Si 2.110", "Si 2.110", "Si 2.133"]}], "notes": ["Another site or form lies close, and the other methods might prefer it."]}, "lattice_strain": {"method": "r²SCAN in VASP 6.6.1 (our patched build): the doped cell's stress, less the undoped cell's and corrected for the plane waves' cutoff and the forces left on its atoms, over the host's stiffness. This is the strain that would free the cell, to first order, averaged over the dopant's orientations. It includes the free carriers' own effect. The bands below are at the undoped lattice, and the gap's further change is the undoped host's under this strain, in r²SCAN.", "known_error": "Against measured lattices, for 17 dopants in Si, Ge, diamond, GaAs, GaSb and two oxides, the median error in the strain over the dopants' density was 0.25 Å³, or 9%, with every sign right, which passed our check. In those oxides, Nb's in SrTiO₃ was 1% too large, and Sn's in In₂O₃ 37% too small. It has no layered host.", "mean_linear_strain_percent": 1.79, "by_axis_percent": {"across c": 1.737, "along c": 1.896}, "linear_strain_over_the_dopants'_density_ang3": 5.92, "gap's_further_change_eV": -0.035}, "bands": {"method": "Each method is a self-consistent run in VASP 6.6.1 (our patched build) on the structure above, with a Gaussian smearing of 0.08 eV and no spin–orbit coupling. Our own script unfolds its orbitals by projecting them on the host's Bloch states. A doped cell's band edge is where most of the weight of the host's edge state has gone, so the dopant's own states may lie in the gap beyond it. Where the dopant splits degenerate states, an edge or valley is the mean of those that fold onto one k-point of the cell. Changes are from the same cell with no dopant, and an edge's own shift is against the mean potential at the cores of the host's atoms beyond the dopant's neighbours. A share on an atom is that of the weight within all the atoms' spheres. Carriers count as free where over half of their orbital (or 35%, if that gives a whole number of them) lies on the host's few states nearest the edge, or nearly all on its nearest dozen, and the edge itself holds some. Two filled orbitals that share one such state evenly count as one. The plane waves reach 430 eV, with the PAW files C_GW, Ge_d_GW and Si_GW. The array folds host states near the conduction edge onto each other, and the dopant's self-consistent potential mixes them. The scattering potential is the root-mean-square matrix element between those that first become nearly level, about 0.00 eV from the edge and 1.18 Å⁻¹ apart, times the cell's volume. Where a second band is nearly level at the same wavevector, the mean includes the element with it too, which may be zero by symmetry. In the Born approximation the rate of scattering between them goes as its square. It isn't a mobility, and says nothing of scattering between other states. It's left out where the dopant mixes them strongly with further levels. Levels are from the doped cell's valence edge, and their ranges are over the k-points that were run. The dopant's own are the states with over a quarter of their weight on it, within the energies that were looked at. For these levels, an edge that isn't well defined is taken as the undoped cell's, aligned by the potential at the cores, or, in a cell with no free carriers or partly filled band, as its lowest empty level, if that is higher.", "known_error": "For 11 isovalent dopants in tetrahedral hosts and In₂O₃, HSE06's change of gap, with the lattice free, always had the measured sign, and a median error of 0.02 eV, or 18% (15 to 34% in the meta-GGAs). It missed our check on the differences between one host's dopants. In our tests on F in ZnO and Al in Si, a cutoff of 620 eV with finer grids moved the meta-GGAs' change of gap, Fermi level and mass by at most 1%. For Al in 54 atoms of Si, a finer k-mesh moved HSE06's by 3%, 1% and under 1%. The array's shape matters. For 147 dopants in two shapes of cell, scaled to one concentration, r²SCAN's change of gap differed by a median of 0.012 eV (28% of it), and for one in ten by over 0.04 eV, or more than its own size.", "HSE06, a screened hybrid": {"k_mesh": "3×3×3, through Γ", "spin": "It was run without spin.", "outcome": "It gives no free carriers.", "undoped_gap_eV": 3.137, "conduction_edge": {"shift_eV": -0.041, "weight_kept_percent": 95, "on_the_dopant_percent": 5.4, "split_between": [{"shift_eV": -0.482, "weight_percent": 22}, {"shift_eV": -0.122, "weight_percent": 8}, {"shift_eV": 0.112, "weight_percent": 62}]}, "valence_edge": {"note": "It isn't well defined, since the dopant spreads its weight over levels that lie well apart.", "split_between": [{"shift_eV": -0.343, "weight_percent": 63}, {"shift_eV": 1.57, "weight_percent": 30}]}, "gap_between_the_cell's_filled_and_empty_bands_at_the_k_points_run_eV": 1.085, "conduction_band_at_the_level_that_one_electron_for_each_dopant_would_reach": {"slope_over_the_undoped_band's": 0.97, "at_each_pair_of_k_points": [0.95, 0.99, 0.96], "with_only_the_seven_nearest_put_down_to_the_array": 0.97, "with_the_array's_own_slowing": 1.02, "weight_kept_percent": 81, "on_the_dopant_percent": 5.3, "mostly_in_its_shell": "p", "on_the_replaced_atom_when_undoped_percent": 1.6}, "scattering_potential_for_electrons_eV_ang3": 37.0, "impurity_bands_in_the_gap": [{"range_at_its_few_k_points_eV": [-0.22, 1.57], "on_the_dopant_percent": 30, "on_its_neighbours_percent": 22, "can_hold_electrons": 2}, {"range_at_its_few_k_points_eV": [-0.17, 1.57], "on_the_dopant_percent": 34, "on_its_neighbours_percent": 27, "can_hold_electrons": 2}], "energies_looked_at_eV": [0.4, 6.6], "notes": ["Its k-mesh is too coarse to give a wide band's mean level or filling, and may part one such band into several entries."]}, "r²SCAN, a meta-GGA": {"k_mesh": "6×6×6, shifted off Γ", "spin": "It was run without spin.", "outcome": "It gives no free carriers.", "undoped_gap_eV": 2.605, "conduction_edge": {"note": "It isn't well defined, since the dopant spreads its weight over levels that lie well apart.", "split_between": [{"shift_eV": -0.477, "weight_percent": 22}, {"shift_eV": -0.117, "weight_percent": 8}, {"shift_eV": 0.13, "weight_percent": 62}]}, "valence_edge": {"note": "It isn't well defined, since the dopant spreads its weight over levels that lie well apart.", "split_between": [{"shift_eV": -0.326, "weight_percent": 63}, {"shift_eV": 1.509, "weight_percent": 30}]}, "gap_between_the_cell's_filled_and_empty_bands_at_the_k_points_run_eV": 0.618, "conduction_band_at_the_level_that_one_electron_for_each_dopant_would_reach": {"slope_over_the_undoped_band's": 0.97, "at_each_pair_of_k_points": [0.95, 0.99, 0.97], "with_only_the_seven_nearest_put_down_to_the_array": 0.97, "with_the_array's_own_slowing": 1.02, "weight_kept_percent": 80, "on_the_dopant_percent": 5.2, "mostly_in_its_shell": "p", "on_the_replaced_atom_when_undoped_percent": 1.5}, "impurity_bands_in_the_gap": [{"mean_eV": 0.18, "range_eV": [-0.23, 1.51], "filled_percent": 100, "on_the_dopant_percent": 29, "on_its_neighbours_percent": 22, "can_hold_electrons": 2}, {"mean_eV": 0.77, "range_eV": [-0.17, 1.51], "filled_percent": 100, "on_the_dopant_percent": 35, "on_its_neighbours_percent": 28, "can_hold_electrons": 2}], "dopant's_own_levels": [{"shell": "p", "lies": "in the gap", "mean_eV": 1.0, "range_eV": [0.79, 1.5], "filled_percent": 100, "on_the_dopant_percent": 35}], "energies_looked_at_eV": [0.3, 6.1]}, "TASK, a meta-GGA made for band gaps": {"k_mesh": "6×6×6, shifted off Γ", "spin": "It was run without spin.", "outcome": "It gives no free carriers.", "undoped_gap_eV": 2.955, "conduction_edge": {"note": "It isn't well defined, since the dopant spreads its weight over levels that lie well apart.", "split_between": [{"shift_eV": -0.557, "weight_percent": 23}, {"shift_eV": 0.151, "weight_percent": 64}]}, "valence_edge": {"note": "It isn't well defined, since the dopant spreads its weight over levels that lie well apart.", "split_between": [{"shift_eV": -0.331, "weight_percent": 63}, {"shift_eV": 1.598, "weight_percent": 30}]}, "gap_between_the_cell's_filled_and_empty_bands_at_the_k_points_run_eV": 0.8, "conduction_band_at_the_level_that_one_electron_for_each_dopant_would_reach": {"slope_over_the_undoped_band's": 0.93, "at_each_pair_of_k_points": [0.87, 0.94, 0.96], "with_only_the_seven_nearest_put_down_to_the_array": 0.93, "with_the_array's_own_slowing": 0.99, "weight_kept_percent": 76, "on_the_dopant_percent": 5.3, "mostly_in_its_shell": "p", "on_the_replaced_atom_when_undoped_percent": 1.5}, "impurity_bands_in_the_gap": [{"mean_eV": 0.21, "range_eV": [-0.22, 1.6], "filled_percent": 100, "on_the_dopant_percent": 30, "on_its_neighbours_percent": 21, "can_hold_electrons": 2}, {"mean_eV": 0.82, "range_eV": [-0.15, 1.6], "filled_percent": 100, "on_the_dopant_percent": 35, "on_its_neighbours_percent": 27, "can_hold_electrons": 2}], "energies_looked_at_eV": [0.4, 6.5]}, "LAK, a meta-GGA made for gaps and bonding": {"k_mesh": "6×6×6, shifted off Γ", "spin": "It was run without spin.", "outcome": "It gives no free carriers.", "undoped_gap_eV": 3.008, "conduction_edge": {"note": "It isn't well defined, since the dopant spreads its weight over levels that lie well apart.", "split_between": [{"shift_eV": -0.61, "weight_percent": 21}, {"shift_eV": -0.182, "weight_percent": 9}, {"shift_eV": 0.127, "weight_percent": 62}]}, "valence_edge": {"note": "It isn't well defined, since the dopant spreads its weight over levels that lie well apart.", "split_between": [{"shift_eV": -0.324, "weight_percent": 63}, {"shift_eV": 1.563, "weight_percent": 29}]}, "gap_between_the_cell's_filled_and_empty_bands_at_the_k_points_run_eV": 0.834, "conduction_band_at_the_level_that_one_electron_for_each_dopant_would_reach": {"slope_over_the_undoped_band's": 0.97, "at_each_pair_of_k_points": [0.93, 0.99, 0.97], "with_only_the_seven_nearest_put_down_to_the_array": 0.97, "with_the_array's_own_slowing": 1.03, "weight_kept_percent": 77, "on_the_dopant_percent": 5.3, "mostly_in_its_shell": "p", "on_the_replaced_atom_when_undoped_percent": 1.4}, "impurity_bands_in_the_gap": [{"mean_eV": 0.23, "range_eV": [-0.16, 1.56], "filled_percent": 100, "on_the_dopant_percent": 30, "on_its_neighbours_percent": 22, "can_hold_electrons": 2}, {"mean_eV": 0.82, "range_eV": [-0.12, 1.56], "filled_percent": 100, "on_the_dopant_percent": 35, "on_its_neighbours_percent": 28, "can_hold_electrons": 2}], "energies_looked_at_eV": [0.4, 6.5]}, "agreement": "The methods agree on the number of free carriers."}, "repeat_in_a_second_code": {"method": "This case was drawn to be run in PBEsol in both VASP and Quantum ESPRESSO 7.5 (PseudoDojo's norm-conserving potentials, at 90 Ry), on the same structure and k-points. That tests the programs and potentials, and not the functional or our unfolding, since both take VASP's weights. Nor are these strains predictions, as the atoms aren't at rest in PBEsol.", "conduction_band's_slope_over_the_undoped_one's": {"VASP": 0.97, "Quantum ESPRESSO": 0.971, "difference_percent": 0}, "linear_strain_over_the_dopants'_density_ang3": {"VASP": 5.65, "Quantum ESPRESSO": 5.63, "difference_percent": 0}}, "run_times": ["PBEsol bands of the doped cell in Quantum ESPRESSO (32 atoms): 116 s on 32 vCPUs (AMD EPYC).", "PBEsol bands of the undoped cell in Quantum ESPRESSO (32 atoms): 86 s on 32 vCPUs (Intel Xeon)."]}